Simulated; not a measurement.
{"subject": "A step of wet etching: the Ge–Ge bond of GeH₂(GeH₃)–GeH₃, attacked in water by HO₂⁻, as an oxidant, with no further water molecules", "context": "The cluster is a free molecule that stands for one site of germanium, with no lattice to hold it. The etchant is met in the SC-1 clean. Clusters and etchants are crossed systematically, so this needn't be a workable etch, and one step's rate isn't a film's etch rate.", "cluster_smiles": "[GeH3][GeH2:1][GeH3:2]", "etchant_smiles": "[O-:3][OH:4]", "numbered_atoms": "1 is the centre, 2 leaves it, and 3 or an atom like it attacks, and parts from 4. Protons on N, O, S and halogens are free to move, so the names are of the starting forms.", "total_charge": -1, "method": {"search": "A learned potential (OrbMol-v2), with a correction for the solvent that we fitted to DFT, searched at random for the complexes, intermediates and saddles, with protons passing directly or by way of the other molecules. It kept only paths on which the named etchant breaks the named bond, though a water may bind the centre too, and which leave the cluster's other bonds whole. So an attack by another of the molecules, on another bond or on a capping group may be faster. Most of that search ran on a quicker network that we taught to copy the potential, which then refined the lowest. All structures are closed shells, so no path by way of radicals, or of the solid's own electrons and holes, was searched.", "structures_and_vibrations": "B3LYP-D4 in PySCF, in a C-PCM continuum of water with SMD's radii (but at least 2 Å for metals), then converged the lowest candidates, followed each saddle downhill to both its ends by relaxations in short steps, and gave the vibrations, by differences of its forces. Its basis is def2-SVP on H to F, and def2-TZVP on heavier atoms without the main groups' f functions, with diffuse functions on N, chalcogens and halogens. Every structure, vibration and energy here is from DFT or beyond. ", "energies": "Final energies are single points by PySCF, in the def2-TZVPD basis with density fitting, in SMD's continuum of water at 25 °C, with SMD18's radii for Br and I and at least 2 Å for each metal. Elements past Kr have def2's scalar-relativistic core potentials, and there is no other relativity, no spin–orbit coupling and no counterpoise correction. The second continuum is C-PCM, with 1.2 times the van der Waals radii (1.32 Å for H, and at least 2.4 Å for metals) and no surface tensions. The values in a vacuum are on the same structures. There most ions with two or more negative charges don't bind their last electrons, which only the basis holds in. CCSD(T) is a composite estimate of its basis limit in a vacuum, with ωB97M-V's solvation energy added: Hartree–Fock in quadruple zeta, MP2's correlation extrapolated from triple and quadruple zeta (both by PySCF), and Psi4's DLPNO-CCSD(T) less its local MP2 in triple zeta, with its normal cut-offs, but for a tight one on pairs and looser ones on triples. The bases are jun-cc-pV(n+d)Z for H, B to F and Al to Cl, cc-pwCVnZ for the d block, and aug-cc-pwCVnZ less its highest diffuse shell for the heavier p block, with core potentials from Cu on. The d block's outer cores and the heavier p block's d shells are correlated, and other cores are frozen. On 14 small reactions of ours, the local approximation was 0.014 eV (0.6% of their mean size) from canonical CCSD(T) on average, and at most 0.04 eV (3%), and bound every complex a little too weakly.", "charges_and_bond_orders": "Charges, Wiberg's bond orders (both in intrinsic atomic orbitals) and frontier levels are ωB97M-V's in SMD. Atoms are numbered by their lines in that point's own structure, and angles are in degrees.", "free_energies": "A free energy adds to each method's energy the zero-point and thermal terms of a rigid rotor and harmonic oscillator, with Grimme's free-rotor entropy for soft modes, at 1 mol/L. Each state is the lowest arrangement that was found for it, with no symmetry number or entropy of conformers, so values are for one bond. Changes of conformer and of hydrogen bonds, the moves of protons away from an intermediate's centre or within the reactants' and products' complexes, and a metal's uptake of water are all taken to be fast.", "barriers_and_rates": "The barrier is the largest rise in free energy along the path, from the separate reactants, their complex, or any intermediate that is reached before that rise's top. B3LYP-D4, with estimated thermal terms, judges which minima off the path are so reached. But where such a minimum seemed deep enough to raise the barrier, and its way in lay within about 30 kJ/mol of that top, ωB97M-V at 25 °C settles it for all methods. Every method's barrier is along the path that is lowest by ωB97M-V, which needn't be its own lowest. Rates are Eyring's, with no tunnelling or recrossing. The continuum is that of pure water at 25 °C at every temperature, which is a rough stand-in for a hot or concentrated bath, and its own entropy is counted in the energy. Bringing molecules together costs a gas's entropy here, so a barrier from the separate reactants probably grows too fast with temperature, by roughly 15 kJ/mol in 100 K, and these rates give no reliable activation energy."}, "known_errors": "These calculations missed their check against measurements, in every method. On 31 measured rates of molecules in water, ωB97M-V's barriers are 13 kJ/mol (17%) off on average, which is over a hundredfold in rate. It orders 49 of 53 clearly different pairs of molecules' rates rightly, but its differences are about as far off as the measured ones are large. Against 19 etch rates of Si, Ge and their compounds, each taken as one site's barrier, it's 27 kJ/mol (30%) off, and orders only 16 of 21 clear pairs rightly, so it doesn't predict selectivities. Its 22 activation energies are 30 kJ/mol (51%) too low on average. No molecule tested an oxidation, fluoride's attack on Si, or any bond of Si or Ge but Si–O, and nothing tested HfO₂, ZrO₂, a low-k film or any III–V compound but AlN. For bonds of Ge, ωB97M-V rightly makes SiGe slower than Si in TMAH, but with a barrier 40 kJ/mol (46%) too high. That of Ge in H₂O₂ is 57 (83%) too high, which wrongly makes it slower than Si there, though it really etches far faster. The continuum alone hydrates a small ion too weakly, so with few waters the separate reactants lie too high, by tens of kJ/mol where there are none, and the levels above them are too low. The barrier can still be much higher, with so little water to carry a proton or hydrate the group that leaves. In our oxidations by peroxides, ωB97M-V is on average 14 kJ/mol (about 12% of the barrier) above CCSD(T) at 100 highest saddles whose O–O is over 1.7 Å, by up to 49, but on average level with it at 292 shorter ones. So a barrier with a long O–O is probably too high, and its choice between two mechanisms with unlike O–O lengths is unreliable. The products' complex is the lowest oxidised form that was found, which may lie further steps beyond the last saddle. In our own tests, three new searches in place of the one, with an earlier and less thorough way of following them up, moved 102 barriers by 4 kJ/mol (6%) on average, 13 of them by over 10, and by at most 26. Converging and vibrating the structures again in a triple-zeta basis on every atom moved 21 smaller cases' barriers by 1.2 kJ/mol (1.4%) on average, and by at most 4. The forces leave out the grid's response. Adding it, on a finer grid, moved 34 structures' free energies by 0.3 kJ/mol on average (0.4% of a typical barrier), and by at most 3.", "separate_reactants": {"about": "The zero of every level is the cluster alone at 1 mol/L, and the etchant together with its waters at 1 mol/L, each in the continuum.", "cluster": {"centre": "Ge2", "centre's_charge": 0.15, "centre's_neighbours": [{"atoms": "Ge2–Ge3", "group": "GeH₃, which leaves", "length_ang": 2.437, "bond_order": 0.99, "charge": 0.28}, {"atoms": "Ge2–Ge1", "group": "GeH₃", "length_ang": 2.437, "bond_order": 0.99, "charge": 0.28, "angle_from_the_leaving_atom": 111}, {"atoms": "Ge2–H7", "group": "H", "length_ang": 1.546, "bond_order": 0.97, "charge": -0.08, "angle_from_the_leaving_atom": 110}, {"atoms": "Ge2–H8", "group": "H", "length_ang": 1.546, "bond_order": 0.97, "charge": -0.08, "angle_from_the_leaving_atom": 110}], "highest_filled_eV": -9.348, "lowest_empty_eV": 1.337}, "etchant_with_its_waters": {"molecules": "HO₂⁻", "highest_filled_eV": -8.118}}, "mechanism": "oxidation in one step", "lowest_path_found": [{"point": "the reactants' complex", "molecules": "Ge₃H₈ + HO₂⁻", "free_energy_at_25_C_kJ_per_mol": {"ωB97M-V": 23.6, "PBE0-D3(BJ)": 25.1, "r²SCAN-D4": 22.7, "LC-ωPBE-D3(BJ)": 25.1, "ωB97M-V in C-PCM": 29.0}, "energy_without_thermal_terms_by_ωB97M-V_kJ_per_mol": -13.7, "centre": "Ge2", "centre's_charge": 0.14, "centre's_neighbours": [{"atoms": "Ge2–Ge3", "group": "GeH₃, which leaves", "length_ang": 2.436, "bond_order": 1.0, "charge": 0.27}, {"atoms": "Ge2–Ge1", "group": "GeH₃", "length_ang": 2.435, "bond_order": 1.0, "charge": 0.27, "angle_from_the_leaving_atom": 110}, {"atoms": "Ge2–H9", "group": "H", "length_ang": 1.546, "bond_order": 0.97, "charge": -0.08, "angle_from_the_leaving_atom": 109}, {"atoms": "Ge2–H10", "group": "H", "length_ang": 1.544, "bond_order": 0.97, "charge": -0.08, "angle_from_the_leaving_atom": 110}]}, {"point": "saddle 1", "what": "Between the two ends of its descents, Ge2–O4 forms, Ge3–O4 forms, Ge2–Ge3 breaks and O4–O5 breaks.", "unstable_mode_per_cm": "401i", "that_mode_mostly_changes": ["O4–O5", "Ge2–O4"], "free_energy_at_25_C_kJ_per_mol": {"ωB97M-V": 88.8, "PBE0-D3(BJ)": 73.4, "r²SCAN-D4": 44.7, "LC-ωPBE-D3(BJ)": 114.8, "ωB97M-V in C-PCM": 55.2}, "energy_without_thermal_terms_by_ωB97M-V_kJ_per_mol": 54.6, "centre": "Ge2", "centre's_charge": 0.02, "centre's_neighbours": [{"atoms": "Ge2–Ge3", "group": "GeH₃(O), which leaves", "length_ang": 2.669, "bond_order": 0.58, "charge": 0.55}, {"atoms": "Ge2–Ge1", "group": "GeH₃", "length_ang": 2.466, "bond_order": 0.95, "charge": 0.19, "angle_from_the_leaving_atom": 103}, {"atoms": "Ge2–O4", "group": "O(Ge)(O)", "length_ang": 2.537, "bond_order": 0.21, "charge": -0.57, "hydrogen_bonds_accepted": 0, "angle_from_the_leaving_atom": 44}, {"atoms": "Ge2–H9", "group": "H", "length_ang": 1.564, "bond_order": 0.95, "charge": -0.12, "angle_from_the_leaving_atom": 119}, {"atoms": "Ge2–H10", "group": "H", "length_ang": 1.564, "bond_order": 0.95, "charge": -0.11, "angle_from_the_leaving_atom": 122}], "other_changing_bonds": [{"atoms": "Ge3–O4", "length_ang": 1.95, "bond_order": 0.52}, {"atoms": "O4–O5", "length_ang": 1.619, "bond_order": 0.82}]}, {"point": "the products' complex", "molecules": "Ge₂H₆O + GeH₃O⁻", "free_energy_at_25_C_kJ_per_mol": {"ωB97M-V": -323.4, "PBE0-D3(BJ)": -315.9, "r²SCAN-D4": -330.7, "LC-ωPBE-D3(BJ)": -322.3, "ωB97M-V in C-PCM": -336.7}, "energy_without_thermal_terms_by_ωB97M-V_kJ_per_mol": -367.2, "centre": "Ge2", "centre's_charge": 0.7, "centre's_neighbours": [{"atoms": "Ge2–Ge3", "group": "GeH₃(O), which leaves", "length_ang": 4.544, "bond_order": 0, "charge": 0.78}, {"atoms": "Ge2–Ge1", "group": "GeH₃", "length_ang": 2.441, "bond_order": 0.96, "charge": 0.22}, {"atoms": "Ge2–O5", "group": "OH", "length_ang": 1.807, "bond_order": 0.8, "charge": -0.95, "hydrogen_bonds_accepted": 0}, {"atoms": "Ge2–H9", "group": "H", "length_ang": 1.544, "bond_order": 0.94, "charge": -0.11}, {"atoms": "Ge2–H10", "group": "H", "length_ang": 1.55, "bond_order": 0.92, "charge": -0.13}]}], "barrier": {"at_25_C_kJ_per_mol": {"ωB97M-V": 88.8, "PBE0-D3(BJ)": 73.4, "r²SCAN-D4": 44.7, "LC-ωPBE-D3(BJ)": 114.8, "ωB97M-V in C-PCM": 55.2}, "range_over_the_methods_kJ_per_mol": 70.1, "that_range_as_percent_of_ωB97M-V's_barrier": 79, "by_ωB97M-V_it_runs": "from the separate reactants to saddle 1", "its_parts_by_ωB97M-V_kJ_per_mol": {"energy_in_a_vacuum": -117.6, "the_continuum": 172.2, "zero_point_energy": -2.6, "thermal_enthalpy": 2.1, "minus_T_times_entropy": 34.6}, "the_same_rise_by_the_structures'_B3LYP-D4_kJ_per_mol": 82.4}, "rates": [{"celsius": 25, "barrier_by_ωB97M-V_kJ_per_mol": 88.8, "log10_of_the_rate_per_second_with_1_mol_per_L_of_etchant": {"ωB97M-V": -2.8, "PBE0-D3(BJ)": -0.1, "r²SCAN-D4": 5.0, "LC-ωPBE-D3(BJ)": -7.3, "ωB97M-V in C-PCM": 3.1}, "log10_of_the_dilute_rate_constant_from_the_separate_reactants_by_ωB97M-V_L_per_mol_s": -2.8}, {"celsius": 80, "barrier_by_ωB97M-V_kJ_per_mol": 95.6, "log10_of_the_rate_per_second_with_1_mol_per_L_of_etchant": {"ωB97M-V": -1.3, "PBE0-D3(BJ)": 1.0, "r²SCAN-D4": 5.2, "LC-ωPBE-D3(BJ)": -5.1, "ωB97M-V in C-PCM": 3.7}}], "net_reaction": {"about": "That bond's reaction with the neutral reagent, between separate molecules in the continuum with no explicit water, each at 1 mol/L but for water, which is pure. The path's own products may differ from these, as by taking up water. Against eight measured equilibria, ωB97M-V's net reactions are 28 kJ/mol (109%) too favourable for the four in which HF replaces a borate's OH, and 6 (47%) off on average for the rest.", "smiles": "OO + [GeH3][GeH2][GeH3] >> O + [GeH3][O][GeH2][GeH3]", "free_energy_at_25_C_kJ_per_mol": {"ωB97M-V": -341.5, "PBE0-D3(BJ)": -325.2, "r²SCAN-D4": -334.5, "LC-ωPBE-D3(BJ)": -339.6, "CCSD(T)": -347.4, "ωB97M-V in C-PCM": -335.0}, "energy_without_thermal_terms_by_ωB97M-V_kJ_per_mol": -354.6}, "other_saddles_or_held_points": {"about": "These are the structures' own B3LYP-D4 energies, with no thermal terms, above the reactants' complex. None is on the paths above.", "list": [{"between": ["the reactants' complex", "an intermediate with the bond broken and nothing in its place"], "is_a_saddle": false, "energy_kJ_per_mol": 46.2, "changing_bonds_ang": ["Ge–Ge 4.00"]}, {"between": ["the products' complex", "an intermediate with the bond broken and nothing in its place"], "is_a_saddle": true, "energy_kJ_per_mol": 68.4, "changing_bonds_ang": ["Ge–O 2.69", "O–O 1.65"]}]}, "starts_in_the_search": 10777, "series": ["Ge–GeH₃, with H or GeH₃ on the centre, in which what changes is the number of GeH₃ groups on the centre", "Ge(GeH₃)–GeH₃, with H or OH on the centre, in which what changes is the number of OH groups on the centre", "Ge(GeH₃)–GeH₃, with H or F on the centre, in which what changes is the number of F groups on the centre", "MH₂ with two M′H₃ groups, one of which leaves, in which what changes is the elements M and M′", "GeH₂(GeH₃)–GeH₃ with each etchant"], "structures_ang": {"the separate cluster": ["Ge 0.078 -1.775 1.013", "Ge -0.942 0.286 0.205", "Ge 0.616 1.564 -1.163", "H 1.325 -1.458 1.865", "H -0.905 -2.591 1.881", "H 0.518 -2.656 -0.175", "H -2.202 -0.053 -0.624", "H -1.400 1.145 1.406", "H -0.028 2.865 -1.689", "H 1.074 0.728 -2.376", "H 1.867 1.945 -0.344"], "the reactants' complex": ["Ge 1.354 -1.472 -0.967", "Ge 0.690 0.858 -0.724", "Ge 0.009 1.305 1.572", "O -3.275 0.201 -0.196", "O -2.519 -1.062 -0.382", "H 1.555 -1.857 -2.449", "H 2.681 -1.731 -0.222", "H 0.283 -2.407 -0.369", "H 1.880 1.773 -1.096", "H -0.463 1.185 -1.696", "H -0.699 2.670 1.709", "H 1.244 1.309 2.498", "H -0.954 0.207 2.072", "H -1.787 -0.979 0.251"], "saddle 1": ["Ge -1.379 1.372 1.919", "Ge -0.801 -0.587 0.538", "Ge 1.241 0.283 -0.942", "O 0.757 -1.588 -1.196", "O 1.585 -2.504 -2.243", "H -1.715 2.615 1.055", "H -0.203 1.804 2.834", "H -2.597 1.174 2.862", "H -2.157 -0.939 -0.158", "H -0.640 -1.727 1.597", "H 2.081 0.728 0.295", "H 2.329 0.160 -2.076", "H 0.414 1.519 -1.433", "H 1.086 -2.311 -3.053"], "the products' complex": ["Ge -0.441 -1.908 -0.300", "Ge -1.947 -0.345 0.817", "Ge 1.989 1.447 -0.580", "O 0.367 2.116 -0.433", "O -1.048 1.100 1.422", "H 0.715 -2.318 0.635", "H 0.163 -1.287 -1.576", "H -1.210 -3.185 -0.704", "H -2.594 -0.962 2.076", "H -3.067 0.133 -0.143", "H 2.223 0.306 0.451", "H 2.237 0.857 -1.999", "H 3.074 2.536 -0.333", "H -0.459 1.511 0.668"]}, "run_times": ["search by a learned potential (OrbMol-v2) plus a model of solvation, 3 runs (11 to 14 atoms): 83 to 744 s each on 16 vCPUs (AMD EPYC, Intel Xeon).", "convergence of saddles, with the descents to their ends, by B3LYP-D4 in C-PCM water, in PySCF, 5 runs (14 atoms): 265 to 840 s each on 4 vCPUs (AMD EPYC, Intel Xeon).", "relaxation of the lowest candidates by B3LYP-D4 in C-PCM water, in PySCF, 7 runs (3 to 14 atoms): 15 to 475 s each on 4 vCPUs (AMD EPYC, Intel Xeon).", "vibrations by B3LYP-D4 in C-PCM water, in PySCF, 4 runs (12 to 14 atoms): 108 to 167 s each on 16 vCPUs (AMD EPYC, Intel Xeon).", "def2-TZVPD single points in PySCF, in four functionals in SMD water, and in ωB97M-V also in C-PCM and a vacuum, 11 runs (3 to 14 atoms): 17 to 285 s each on 4 vCPUs (AMD EPYC, Intel Xeon).", "vibrations by B3LYP-D4 in C-PCM water, in PySCF, 4 runs (3 to 11 atoms): 7 to 227 s each on 4 vCPUs (AMD EPYC).", "search by a learned potential (OrbMol-v2) plus a model of solvation, 3 runs (3 to 4 atoms): 10 to 60 s each on 4 vCPUs (AMD EPYC)."]}